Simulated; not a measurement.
{"formula": "Sr2CoReO6", "space_group": "P2_1/c", "property": "Bader charges", "method": {"name": "r²SCAN+U (U = 2.3 eV on Co), with Bader's analysis of the density", "program": "our DFT code", "known_error": "In our tests on over 100 crystals, our DFT code's and VASP's mean charges of an element differed by 0.01 e in the median, and by about 0.3 e at most, in perchlorates, where our DFT code's match a calculation with all the electrons."}, "notes": ["A Bader charge is not an oxidation state: in a salt it's usually smaller, and in an alloy it also counts how the atoms share the space.", "Our own script averages the atoms' charges, and gives any maximum of the density on a bond between two like atoms of a non-metal or metalloid to those atoms.", "The values leave out spin–orbit coupling.", "The remaining notes are on the crystal's structure and ground state.", "The ground state's two gaps alone don't show whether spin–orbit coupling has inverted the bands.", "The magnetic orders were compared without spin–orbit coupling, which is strong on Re, and can change which is lowest.", "r²SCAN+U can choose the wrong magnetic order, or give one to a crystal that really has none."], "caution": "The crystal's structure or ground state is in some doubt; see the notes after the results.", "values": {"mean_charges_e": {"Sr": 1.64, "Co": 1.44, "Re": 2.81, "O": -1.25}, "mean_basin_volumes_Å3": {"Sr": 15.7, "Co": 8.7, "Re": 9.1, "O": 12.4}}, "structure": {"cell": {"a": 5.581, "b": 5.583, "c": 9.678, "beta": 124.88}, "sites": [["Sr", "4e", 0.2535, 0.0179, 0.7504], ["Co", "2a", 0, 0, 0], ["Re", "2d", 0.5, 0, 0.5], ["O", "4e", 0.2118, 0.0056, 0.2603], ["O", "4e", 0.2608, 0.7129, 0.0218], ["O", "4e", 0.3105, 0.2316, 0.0257]], "relaxed_in": "r²SCAN+U (U = 2.3 eV on Co)", "starting_structure": "a calculated one from the Materials Project"}, "ground_state": {"method": "r²SCAN+U", "program": "our DFT code", "energy_above_hull_meV_per_atom": 0, "magnetic_order": "ferrimagnetic"}, "notes_on_the_results": {"notes": ["The remaining notes are on the crystal's structure and ground state.", "The lowest calculated mixture of competing phases rests on the fitted energy of Co, with which that metal's compounds are usually off by 0.1 eV for each of its atoms, and seldom by over 0.3. Alloys and other metal-rich compounds of Co are left out in r²SCAN+U, and one of them might lower the mixture.", "The crystal has moments on Re, which has no U, and in our tests on such compounds so narrow a gap in r²SCAN+U was typically a seventh of HSE06's."]}, "run_times": {"this_property": ["Our DFT code, r²SCAN+U single point with Bader charges (20 atoms, 200 k-points, spin-polarised): 91 s on 16 vCPUs (AMD EPYC)."]}}